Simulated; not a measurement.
{"formula": "Ti2W5", "space_group": "R-3m", "property": "relaxed structure and formation energy", "method": {"name": "r²SCAN", "program": "our DFT code", "known_error": "On alloys and other crystals with few anions or none in our tests, it missed measured formation enthalpies by 0.05 eV per atom and volumes by 1.5% on average. Its competing phases and elements may have used one too. Put on one zero, their energies agreed within 0.13 meV per atom in nine of ten, but about one magnetic run in fifty ended in another state."}, "notes": ["A learned potential took the relaxation's first steps, and DFT finished it. No distortion of lower symmetry was looked for, except any that an order of spins or orbitals brings, so the crystal may be unstable against one.", "The values with spin–orbit coupling rest on a further run, with no atom moved. All the others leave it out. In our tests on six compounds, our DFT code and VASP differed by 0.01 eV per atom on average in the coupling's effect on the formation energy.", "The hull is built from a list of measured and predicted phases of these elements, in the same method. Most of those were relaxed by a learned potential and then loosely by DFT, which in a few left the potential's cell as it was.", "In our tests the cohesive energies of 22 transition metals missed by 0.4 eV per atom on average, and a compound carries its elements' errors in proportion.", "The states at the Fermi level are averaged over about 0.1 eV.", "A label such as W1 counts that element's sites, in the structure's order.", "The formation energy is relative to ω-Ti (lower in r²SCAN than its usual form) and bcc W.", "Our list of phases has no other structure of this formula, so none was compared."], "structure": {"cell": {"a": 4.481, "c": 19.14}, "sites": [["Ti", "6c", 0, 0, 0.4264], ["W", "3a", 0, 0, 0], ["W", "6c", 0, 0, 0.1457], ["W", "6c", 0, 0, 0.2846]], "relaxed_in": "r²SCAN", "before_relaxation": {"source": "a guess, made by putting other elements into another crystal's structure, and relaxing or resizing it with learned potentials", "space_group": "R-3m", "cell": {"a": 4.485, "c": 19.287}, "sites": [["Ti", "6c", 0, 0, 0.4266], ["W", "3a", 0, 0, 0], ["W", "6c", 0, 0, 0.1455], ["W", "6c", 0, 0, 0.2853]]}}, "values": {"formation_energy_eV_per_atom": -0.059, "energy_above_hull_meV_per_atom": 17, "cohesive_energy_eV_per_atom": 7.09, "band_gap_eV": 0.0, "states_at_fermi_level_per_eV_per_atom": 0.77, "unenhanced_sommerfeld_coefficient_mJ_per_K2_per_mol_of_atoms": 1.82, "density_g_per_cm3": 15.19, "volume_Å3_per_atom": 15.85, "magnetic_order": "none", "formation_energy_with_spin_orbit_eV_per_atom": -0.045, "band_gap_with_spin_orbit_eV": 0.0, "states_at_fermi_level_with_spin_orbit_per_eV_per_atom": 0.8, "dimensions_of_bonding": 3, "is_polar": false, "nearest_neighbours_Å": {"W–W": 2.66, "Ti–W": 2.71}, "neighbours": {"Ti": "13 W (7 at 2.71 to 2.78 and 6 at 3.14 to 3.16 Å) and 1 Ti at 2.82 Å", "W1": "8 W (6 at 2.75 and 2 at 2.79 Å) and 6 Ti at 3.14 Å", "W2": "8 W (5 at 2.66 to 2.79 and 3 at 3.18 Å) and 6 Ti (3 at 2.78 and 3 at 3.16 Å)", "W3": "10 W (4 at 2.66 to 2.75 and 6 at 3.18 to 3.19 Å) and 4 Ti (1 at 2.71 and 3 at 2.72 Å)"}, "lowest_mixture_of_other_formulas": [{"formula": "TiW4", "space_group": "R-3m", "share_of_atoms": 0.893, "formation_energy_eV_per_atom": -0.085, "structure_is_from": "our own calculations"}, {"formula": "Ti", "share_of_atoms": 0.107}], "energy_above_that_mixture_meV_per_atom": 17}, "notes_on_the_results": {"notes": ["The relaxed crystal is itself among the listed phases, one built by analogy with a form of Ti₂W₃Mo₂.", "No lower state came from starting with parallel or opposed spins."]}, "run_times": {"relaxation_and_ground_state": ["The learned potential PET-MAD, first guess at the structure, which DFT may not use (7 atoms): 11 s on 4 vCPUs (AMD EPYC).", "Our DFT code, r²SCAN single point, 10 runs: from 7 s (7 atoms, 320 k-points, light settings) to 17 s (14 atoms, 169 k-points, spin-polarised, light settings) on 4 vCPUs (AMD EPYC), summing to 1.9 min.", "Our DFT code, r²SCAN single point, 2 runs (14 atoms, 160 k-points, spin-polarised, light settings): 13 s each on 16 vCPUs (AMD EPYC).", "Our DFT code, r²SCAN relaxation (7 atoms, 338 k-points, 6 steps): 13 s on 4 vCPUs (AMD EPYC).", "Our DFT code, r²SCAN single point with band energies (7 atoms, 392 k-points, bands at 213 k-points): 13 s on 4 vCPUs (AMD EPYC).", "Our DFT code, r²SCAN single point with density of states (7 atoms, 196 k-points, 1,568-point k-mesh for the density of states): 9 s on 4 vCPUs (AMD EPYC).", "Our DFT code, r²SCAN+SOC single point with density of states (7 atoms, 196 k-points, 1,568-point k-mesh for the density of states): 15 s on 16 vCPUs (AMD EPYC).", "Together these used 21 vCPU-minutes."]}}